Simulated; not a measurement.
{"formula": "CuGaI4", "space_group": "I-4", "property": "Pockels effect", "method": {"name": "r²SCAN perturbation theory for χ⁽²⁾, the Raman tensors and the Born charges, and r²SCAN+rVV10 finite displacements for the vibrations at Γ, in a clamped cell at 0 K and at low optical frequency", "program": "The DFT code, with our own scripts for combining those by Veithen, Gonze and Ghosez's formula", "known_error": "In our tests on ten bulk crystals with gaps over 1.5 eV in r²SCAN, a main entry was typically 16% from the measured one and 0.6 to 1.3 times it, but three or four times off against films of AlN and GaN, and other entries were rougher."}, "notes": ["r is in Voigt's notation, with x, y and z along a, b and c. Symmetry gives the entries that aren't listed, and all change sign in the inverted crystal.", "Each largest value is over all polarisations of the light and directions of the field. The field's sense, which isn't given, is the one that makes r positive, and its parts' signs follow that.", "A field E changes the refractive index n by −n³rE/2.", "Copper's filled 3d levels lie too high in r²SCAN, which often makes the gap far too narrow, so the electrons' response may be several times too large.", "The values leave out spin–orbit coupling.", "The remaining notes are on the crystal's structure and ground state.", "r²SCAN+rVV10 puts Cu's and Ag's filled d levels too high, so such a compound's gap is typically 1 to 2 eV too narrow, and can close.", "With spin–orbit coupling a gap in r²SCAN+rVV10 is usually too narrow, so it needn't be nearer the real one than the gap without."], "values": {"largest_r_pm_per_V": 6.65, "largest_n3r_pm_per_V": 72.0, "largest_n3r_over_the_permittivity_along_the_field_pm_per_V": 12.0, "of_the_largest_r": {"light_polarised": "at θ = 52° from z and φ = −33° from x", "field": "at θ = 62° from z and φ = −40° from x", "electrons_part_pm_per_V": 4.52, "ions_part_pm_per_V": 2.13, "clamped_permittivity_along_the_field": 6.07, "vibrations_that_give_most": [{"frequency_cm-1": 69, "part_pm_per_V": 0.72, "kinetic_energy": "63% on I, 18% on Ga and 18% on Cu"}, {"frequency_cm-1": 45, "part_pm_per_V": 0.65, "kinetic_energy": "90% on I"}, {"frequency_cm-1": 142, "part_pm_per_V": 0.62, "kinetic_energy": "62% on Cu and 37% on I"}]}, "r_pm_per_V": {"r41": 5.75, "r63": 4.69, "r13": -2.15, "r51": -1.74}, "electrons_parts_pm_per_V": {"r41": 3.29, "r63": 3.61, "r13": -2.5, "r51": -2.28}, "ions_parts_pm_per_V": {"r41": 2.46, "r63": 1.08, "r13": 0.35, "r51": 0.54}, "refractive_indices_for_light_polarised": {"across c": 2.17, "along c": 2.275}}, "structure": {"cell": {"a": 6.07, "c": 11.472}, "sites": [["Cu", "2a", 0, 0, 0], ["Ga", "2c", 0, 0.5, 0.25], ["I", "8g", 0.2439, 0.2492, 0.3772]], "relaxed_in": "r²SCAN+rVV10", "starting_structure": "a measured one from the Crystallography Open Database"}, "ground_state": {"method": "r²SCAN+rVV10", "program": "dft", "energy_above_hull_meV_per_atom": 0, "magnetic_order": "none"}, "notes_on_the_results": {"notes": ["The electrons' response keeps r²SCAN's own gap, which is about 1.9 eV on its k-mesh, though a mesh can miss the band edges. The cell is clamped, as above its acoustic resonances, so the part that a piezoelectric strain adds is left out.", "The product n³r is largest for about the same light and field as r.", "The ratio of n³r to the clamped permittivity along the field is largest for about the same light and field as n³r. That permittivity is 5.94."]}, "run_times": {"this_property": ["r²SCAN DFPT Raman tensors and χ⁽²⁾ with their ground state (6 atoms, 4×4×4 k-mesh, 6×6×6 k-mesh for the density and further k-points of its own for the field's response): 86 s on 16 vCPUs (AMD EPYC).", "r²SCAN+rVV10 finite-difference Γ-point phonons with their ground state (6 atoms, 75 k-points): 32 s on 16 vCPUs (AMD EPYC).", "r²SCAN DFPT permittivity and Born charges with their ground state (6 atoms, 75 k-points, further k-points of its own for the field's response): 23 s on 16 vCPUs (AMD EPYC).", "Together these used 38 vCPU-minutes."]}}